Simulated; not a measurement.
{"formula": "Nd2Zn5Sn", "space_group": "Cmcm", "property": "surface energy and work function", "of": {"face": "(0 1 0)", "terminations": ["half a plane of Sn, with 2 Nd at 0.90 Å beneath it as cut", "half a plane of Sn, with Zn at 0.84 Å beneath it as cut"]}, "method": {"name": "r²SCAN on a slab", "program": "our DFT code", "known_error": "In our r²SCAN tests, work functions were 0.2 eV too low on average and up to 0.7 (37 faces of 16 crystals), and five elements' mean surface energies within 21% of measurement; compounds' are untested."}, "notes": ["The surface stress is rough: in our test on one face of a metal, it went from 0.8 to 1.9 N/m with the mesh and the thickness.", "The cut leaves half of one plane on each side, and a face that ends in a whole plane can have very different values.", "The slab's two sides differ, so its energy and stress are their means, and any pair of numbers is in the order of the terminations.", "The slab is bare and stoichiometric. A learned potential (PET-OMat) chose its cut and starting positions, from which r²SCAN relaxed it, with its middle held. A reconstruction may have been missed, and no other thickness was tried.", "The values leave out spin–orbit coupling.", "The remaining notes are on the crystal's structure and ground state.", "Nd is calculated as trivalent, with its 4f electrons held in the core, so their moment and levels are left out. Its PAW file is pslibrary's, regenerated with an added f projector that was set by agreement with VASP.", "The ground state's values with spin–orbit coupling are our DFT code's without it, plus the changes that VASP finds in r²SCAN, since our DFT code can't add it with our PAW files that hold 4f electrons in the core."], "structure": {"cell": {"a": 4.43, "b": 16.484, "c": 9.015}, "sites": [["Nd", "4a", 0, 0, 0], ["Nd", "4c", 0, 0.2053, 0.25], ["Zn", "4c", 0, 0.3943, 0.25], ["Zn", "8f", 0, 0.1855, 0.6092], ["Zn", "8f", 0, 0.3433, 0.5154], ["Sn", "4c", 0, 0.5549, 0.25]], "relaxed_in": "r²SCAN", "starting_structure": "a measured one from the Crystallography Open Database", "slab": {"atoms": 64, "thickness_A": 16.5, "surface_cell": {"a": 8.86, "b": 9.01, "gamma": 90.0}}}, "values": {"mean_surface_energy_J_per_m2": 1.15, "work_function_eV": [3.59, 4.42], "mean_tensile_surface_stress_averaged_over_directions_N_per_m": 0.8, "outer_atoms_move_out_from_slab_middle_A": [{"Sn": 0.03}, {"Sn": 0.05}]}, "ground_state": {"method": "r²SCAN", "program": "our DFT code", "energy_above_hull_meV_per_atom": 0, "magnetic_order_without_4f_moments": "none"}, "notes_on_the_results": {"notes": ["The cut breaks 25.0 Nd–Zn (3.21 to 3.61 Å), 7.5 Nd–Sn (3.29 to 3.32 Å) and 6.3 Zn–Sn (2.65 to 2.70 Å) bonds per nm², for the two new faces together.", "Another cut of this face gives 1.06 J/m², as the mean of its two sides."]}, "run_times": {"this_property": ["The learned potential PET-OMat, first guess at the structure, which DFT may not use (16 atoms): 9 s on 4 vCPUs (Intel Xeon).", "The learned potential PET-OMat, screening and relaxations of candidate slabs, 3 runs (at most 112 atoms): from 38 s (1 face) to 6.1 min (14 faces) on 16 vCPUs (Intel Xeon), summing to 8.6 min.", "Our DFT code, r²SCAN relaxation in a fixed cell, 5 runs (cell with vacuum): from 36 s (32 atoms, 36 k-points, 5 steps) to 5.7 min (32 atoms, 45 k-points, 9 steps) on 16 vCPUs, summing to 13 min.", "Our DFT code, r²SCAN single point, 10 runs: from 28 s (16 atoms, 624 k-points) to 3.5 min (64 atoms, 52 k-points, cell with vacuum) on 16 vCPUs, summing to 14 min.", "Together these used 9.5 vCPU-hours.", "These runs were for 5 cuts of its faces together."]}}